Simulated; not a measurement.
{"material": "amorphous Ba₀.₈Nb₀.₂O₁.₁₁N₀.₁₂ on 4H-SiC", "family": "amorphous insulators on GaN and silicon carbide", "design": {"channel": "4H-SiC", "host": "Ba", "guest": "Nb", "share": 0.2, "nitrogen": 0.1}, "what": "one cell of amorphous Ba₀.₈Nb₀.₂O₁.₁₁N₀.₁₂", "formula": "Ba32Nb8N4O46", "method": "Quenched from the melt with the learned potential PET-MAD, which also gave the vibrations, and relaxed with its cell in r²SCAN (our DFT code). The gap with vibrations is from one snapshot, so its difference from the gap at rest is noisy. A gap is at Γ. It passes over one filled level for every 20 anions, and up to as many empty ones that are spread over fewer than ten atoms. The optical permittivity is from r²SCAN in VASP.", "check_against_measurements": {"summary": "Barriers for holes were compared with 18 photoemission values from three groups, mostly of simple oxides on GaN. A change of insulator within one group's values was 0.63 eV off, against 1.03 eV for predicting no change, but among the metal oxides alone it was hardly better than predicting no change. Barriers for electrons failed the same check (1.6 eV off, no better than no change), and oxynitrides, the interface's own dipole and the other properties are unchecked.", "properties": {"barrier for holes": {"bar": "missed, with an error in a change of 0.63 eV, where 0.5 was allowed and predicting no change gives 1.03", "least_change_taken_as_resolved": "0.65 eV"}}, "failed": {"barrier for electrons": "an error in a change of 1.63 eV, against a bar of 0.50 and 1.60 for predicting no change"}}, "known_limit": "Against 12 measured cases on GaN and SiC, ten of this method's conduction edges were within about 0.8 eV, as often high as low. MgO's was about 3 eV too low, and that of an oxide of Al and Ti 1.5 eV too high. So a change in the barrier for electrons between insulators was no better than predicting none.", "caveats": ["By our own rule, a cell is partly crystallised if its cations' strongest Bragg peak is over half a perfect crystal's. Glassy ones have 0.15 to 0.4 of it, and some lie between.", "The hybrid's gaps of these glasses can miss those of real films by about 2 eV either way. Silica's is 9.9 eV against a measured 8.9 (Afanas'ev and Stesmans, 2000), and MgO's barriers on GaN are 2.3 eV for holes and 0.1 for electrons, against a measured 1.2 and 2.8 (Supardan and colleagues, 2019)."], "quench_ps": 14.1, "partly_crystallised": false, "gap_ev": {"r2scan": 2.76, "hse06": 3.631, "dielectric_dependent_pbe0": 4.595, "dielectric_dependent_pbe0_with_vibrations": 4.517}, "cations": {"Ba": {"anions_around": 5.625, "median_bond_angstrom": 2.741}, "Nb": {"anions_around": 4.375, "median_bond_angstrom": 1.887}}, "largest_force_left_ev_angstrom": 0.048, "structure_from_learned_potential": {"lattice_angstrom": [[12.604, 0.0, 0.0], [0.0, 12.604, 0.0], [0.0, 0.0, 12.604]], "sites_fractional": [["Nb", 0.3185, 0.8641, 0.1248], ["Ba", 0.217, 0.2938, 0.6399], ["Nb", 0.9316, 0.0122, 0.0232], ["O", 0.1623, 0.5488, 0.0452], ["Ba", 0.4366, 0.5371, 0.6647], ["Nb", 0.4991, 0.0815, 0.4863], ["O", 0.2291, 0.4223, 0.4643], ["O", 0.8893, 0.6486, 0.109], ["Ba", 0.0855, 0.9777, 0.6077], ["Nb", 0.194, 0.7637, 0.382], ["Ba", 0.2475, 0.74, 0.8236], ["Ba", 0.7978, 0.5285, 0.9828], ["N", 0.2851, 0.7945, 0.2589], ["O", 0.2527, 0.5592, 0.7418], ["Ba", 0.0526, 0.3235, 0.4004], ["Ba", 0.733, 0.8026, 0.5092], ["O", 0.6443, 0.9694, 0.04], ["Ba", 0.6582, 0.0379, 0.256], ["N", 0.486, 0.948, 0.4316], ["O", 0.1065, 0.6544, 0.3404], ["O", 0.2674, 0.7274, 0.5032], ["O", 0.8173, 0.1558, 0.3261], ["Ba", 0.8985, 0.8283, 0.7804], ["Nb", 0.6533, 0.6916, 0.7542], ["O", 0.7652, 0.4104, 0.1316], ["Ba", 0.4184, 0.3366, 0.4191], ["Ba", 0.7319, 0.2773, 0.4555], ["O", 0.7003, 0.8502, 0.3093], ["O", 0.0399, 0.3927, 0.6524], ["Nb", 0.0847, 0.417, 0.0452], ["O", 0.178, 0.3157, 0.9845], ["Ba", 0.0643, 0.7146, 0.1136], ["Ba", 0.5717, 0.373, 0.1557], ["O", 0.4633, 0.5528, 0.386], ["Ba", 0.214, 0.2031, 0.1542], ["O", 0.111, 0.1341, 0.3351], ["O", 0.7274, 0.6112, 0.439], ["Ba", 0.4431, 0.8227, 0.6063], ["O", 0.5963, 0.1142, 0.8605], ["O", 0.8895, 0.9515, 0.6138], ["O", 0.6734, 0.1921, 0.0858], ["O", 0.8684, 0.9912, 0.1538], ["Ba", 0.7565, 0.082, 0.6982], ["Ba", 0.173, 0.0004, 0.8819], ["O", 0.3968, 0.326, 0.7427], ["O", 0.5714, 0.0837, 0.6173], ["N", 0.8303, 0.0803, 0.9254], ["O", 0.6352, 0.8387, 0.7007], ["O", 0.9749, 0.8818, 0.9735], ["Ba", 0.8397, 0.4695, 0.621], ["O", 0.1386, 0.1325, 0.7331], ["Ba", 0.8214, 0.5348, 0.2795], ["Ba", 0.3198, 0.428, 0.8977], ["O", 0.6309, 0.5423, 0.7728], ["O", 0.485, 0.7053, 0.7857], ["O", 0.5568, 0.1729, 0.3827], ["O", 0.3472, 0.3353, 0.2365], ["O", 0.1205, 0.8886, 0.412], ["O", 0.6208, 0.6377, 0.1505], ["Ba", 0.9485, 0.0165, 0.3437], ["Ba", 0.1336, 0.5573, 0.5851], ["O", 0.7894, 0.2808, 0.703], ["O", 0.5916, 0.4321, 0.5614], ["Ba", 0.9775, 0.2702, 0.8052], ["Ba", 0.2694, 0.5092, 0.2737], ["Ba", 0.6031, 0.3443, 0.7966], ["Ba", 0.2713, 0.0255, 0.3585], ["N", 0.9625, 0.4053, 0.9683], ["Ba", 0.5251, 0.7443, 0.2926], ["O", 0.096, 0.8485, 0.7534], ["O", 0.3517, 0.9358, 0.793], ["O", 0.5095, 0.4276, 0.9689], ["Ba", 0.5241, 0.8888, 0.8833], ["O", 0.5603, 0.6642, 0.5556], ["O", 0.0648, 0.3673, 0.1884], ["Ba", 0.7508, 0.7912, 0.1169], ["O", 0.2233, 0.8277, 0.0188], ["O", 0.883, 0.4082, 0.4353], ["Nb", 0.6853, 0.0943, 0.9781], ["O", 0.45, 0.8169, 0.0822], ["Ba", 0.4118, 0.1232, 0.7417], ["O", 0.7899, 0.6775, 0.688], ["Ba", 0.8724, 0.2577, 0.1475], ["O", 0.6388, 0.4298, 0.3507], ["O", 0.6897, 0.7279, 0.8944], ["Nb", 0.599, 0.5357, 0.4547], ["O", 0.3601, 0.1364, 0.5201], ["O", 0.0482, 0.0995, 0.0353], ["Ba", 0.5193, 0.6224, 0.9888], ["O", 0.3123, 0.0096, 0.1488]]}, "structure_after_r2scan": {"lattice_angstrom": [[12.586, -0.055, -0.274], [-0.055, 13.016, -0.05], [-0.274, -0.05, 12.092]], "sites_fractional": [["Nb", 0.322, 0.8519, 0.1234], ["Ba", 0.2212, 0.2726, 0.6175], ["Nb", 0.9307, 0.0234, 0.0227], ["O", 0.1549, 0.54, 0.0499], ["Ba", 0.4313, 0.5438, 0.663], ["Nb", 0.4888, 0.0787, 0.4765], ["O", 0.2183, 0.4099, 0.4545], ["O", 0.8963, 0.6526, 0.1149], ["Ba", 0.0936, 0.9691, 0.6137], ["Nb", 0.2026, 0.761, 0.3952], ["Ba", 0.2553, 0.7444, 0.7918], ["Ba", 0.7949, 0.5367, 0.9796], ["N", 0.2824, 0.7892, 0.2618], ["O", 0.2497, 0.5554, 0.7372], ["Ba", 0.0204, 0.3147, 0.4112], ["Ba", 0.7684, 0.8029, 0.5125], ["O", 0.6468, 0.9746, 0.0441], ["Ba", 0.6609, 0.0487, 0.2586], ["N", 0.4722, 0.9618, 0.3937], ["O", 0.1218, 0.6453, 0.3635], ["O", 0.2773, 0.7463, 0.5296], ["O", 0.8365, 0.1844, 0.3462], ["Ba", 0.8886, 0.8355, 0.793], ["Nb", 0.6635, 0.6835, 0.7452], ["O", 0.7514, 0.4144, 0.1311], ["Ba", 0.4191, 0.3369, 0.4227], ["Ba", 0.7272, 0.2974, 0.4661], ["O", 0.727, 0.8767, 0.3173], ["O", 0.0458, 0.3623, 0.6458], ["Nb", 0.0746, 0.4151, 0.0387], ["O", 0.1607, 0.315, 0.9747], ["Ba", 0.0736, 0.7102, 0.1121], ["Ba", 0.5597, 0.3587, 0.1453], ["O", 0.4494, 0.5585, 0.4303], ["Ba", 0.2019, 0.2085, 0.1587], ["O", 0.1029, 0.1365, 0.3384], ["O", 0.6861, 0.6423, 0.4056], ["Ba", 0.4711, 0.8361, 0.6031], ["O", 0.5916, 0.1079, 0.8541], ["O", 0.8924, 0.956, 0.599], ["O", 0.6746, 0.1938, 0.0765], ["O", 0.8619, 0.0359, 0.1529], ["Ba", 0.7462, 0.0749, 0.6829], ["Ba", 0.1828, 0.9867, 0.9019], ["O", 0.3984, 0.3257, 0.7216], ["O", 0.5457, 0.0408, 0.6169], ["N", 0.8275, 0.068, 0.9085], ["O", 0.665, 0.8376, 0.7018], ["O", 0.9682, 0.8876, 0.0008], ["Ba", 0.8498, 0.4582, 0.6588], ["O", 0.1635, 0.1198, 0.742], ["Ba", 0.8046, 0.5471, 0.2761], ["Ba", 0.3082, 0.4208, 0.885], ["O", 0.6462, 0.545, 0.7982], ["O", 0.4886, 0.7075, 0.7847], ["O", 0.5656, 0.1776, 0.3971], ["O", 0.3505, 0.3349, 0.23], ["O", 0.1165, 0.8758, 0.4097], ["O", 0.643, 0.6586, 0.1484], ["Ba", 0.9363, 0.0247, 0.3605], ["Ba", 0.1226, 0.535, 0.5745], ["O", 0.7766, 0.269, 0.6885], ["O", 0.6113, 0.4443, 0.5772], ["Ba", 0.9967, 0.2462, 0.8129], ["Ba", 0.2487, 0.4969, 0.2699], ["Ba", 0.598, 0.3477, 0.7876], ["Ba", 0.2539, 0.0154, 0.3458], ["N", 0.9504, 0.4047, 0.9542], ["Ba", 0.5496, 0.7602, 0.2897], ["O", 0.0882, 0.8553, 0.7696], ["O", 0.3592, 0.9266, 0.7788], ["O", 0.4958, 0.4304, 0.9622], ["Ba", 0.5355, 0.879, 0.8836], ["O", 0.5903, 0.66, 0.5943], ["O", 0.0616, 0.3649, 0.1869], ["Ba", 0.7692, 0.8018, 0.1106], ["O", 0.2356, 0.8016, 0.0076], ["O", 0.8745, 0.4401, 0.4561], ["Nb", 0.6873, 0.0909, 0.9726], ["O", 0.4586, 0.8171, 0.0893], ["Ba", 0.3981, 0.1124, 0.7442], ["O", 0.8063, 0.6676, 0.6984], ["Ba", 0.8643, 0.2675, 0.1477], ["O", 0.6146, 0.4392, 0.3516], ["O", 0.6977, 0.7345, 0.8972], ["Nb", 0.5947, 0.5415, 0.4613], ["O", 0.3516, 0.1339, 0.5027], ["O", 0.0478, 0.109, 0.0168], ["Ba", 0.5282, 0.6218, 0.9844], ["O", 0.2923, 0.9924, 0.1273]]}, "run_times": ["r²SCAN and HSE06 on the channel's crystal in our DFT code (8 atoms): 8 s on 16 vCPUs (Intel Xeon).", "melt, quench and vibrations of the glass with PET-MAD, 6 runs (90 atoms): 1,623 to 1,801 s each on 4 vCPUs (AMD EPYC).", "r²SCAN relaxation of the glass in our DFT code, 6 runs (90 atoms): 170 to 760 s each on 16 vCPUs (AMD EPYC, Intel Xeon).", "levels of the glass in our DFT code, once with HSE06 and twice with dielectric-dependent PBE0, 6 runs (90 atoms): 284 to 591 s each on 16 vCPUs (AMD EPYC, Intel Xeon).", "melt and quench of the insulator on the channel with PET-MAD, 10 runs (269 atoms): 977 to 3,625 s each on 16 vCPUs (AMD EPYC).", "r²SCAN relaxation of the stack in our DFT code, 10 runs (365 atoms): 337 to 816 s each on 16 vCPUs (AMD EPYC, Intel Xeon)."]}